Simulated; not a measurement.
{"material": "Au₃Cu on AlP(110)", "family": "metallic compounds on III–V and II–VI semiconductors", "design": {"semiconductor": "AlP", "face": "(110)", "contact": "Au3Cu"}, "name": "Au₃Cu on AlP(110)", "semiconductor": "AlP", "semiconductor_face": "(110)", "contact": "Au3Cu", "contact_structure": "relaxed from COD 1510492", "contact_space_group": "Pm-3m", "spin": "none, so any magnetic order is left out", "terminating_element": null, "segregated_element": null, "method": "Periodic cells of alternating semiconductor and contact, each with two interfaces and its own orientation of the contact, which takes the strain. The learned potential PET-MAD chose each cell's endings and arrangement. Our DFT code then relaxed all but the semiconductor's middle in r²SCAN (PAW, 480 eV). A barrier joins r²SCAN's Fermi level to the bulk's HSE06 band edges through the electrostatic potential in that middle, with spin–orbit coupling in the valence edge. It and the interface energy are means of the cell's two interfaces. The interface energy is against the bulk semiconductor and the strained contact, whose strain energy is the learned potential's, at the chemical potentials given, which are in the middle of any range that is left free, and against the pure element for any added atoms. That with no reservoir has each cell at the potentials that favour it least, of those that the two crystals allow. A relaxation has settled once its forces are under 0.12 eV/Å and the next step promises under 0.03 eV, or once they are under 0.35 eV/Å and two steps have gained under 0.03 eV.", "check_against_measurements": {"summary": "This method failed its comparison with measurements on such contacts. Against 47 published barriers of cleanly laid contacts on III–V crystals, nearly all pure metals and two on an antimony-covered face, it was 0.30 eV off (root mean square), and 0.19 eV too low on average. The difference between two contacts on one crystal was 0.22 eV off, which is worse than the 0.17 eV of predicting none, though the difference between two semiconductors under one metal did beat that. These compounds, the ordered alloys and interface energies are unchecked. So these values are this method's, and aren't known to be a real contact's.", "properties": {}}, "notes": ["every interface is clean and at 0 K; the search lets the outer 3 to 4 Å of each crystal mix, which for a reactive metal can take up most or all of the contact, as that may be only 11 Å thick", "the search is short and can miss the lowest arrangement, and the barriers have no image lowering or band bending", "the k-mesh is shifted to leave out the zone's centre, so states at a band's very edge aren't sampled; a negative barrier means that the Fermi level lies in the band, and its size is rough", "VASP supplied the band edges' small steps from the k-mesh to the true extrema, and the spin–orbit shift"], "caution": "Some of these results are doubtful; see the notes after them.", "electron_barrier_eV": 1.17, "hole_barrier_eV": 1.09, "hse06_band_gap_eV": 2.26, "interface_energy_J_per_m2": 0.57, "interface_energy_with_no_reservoir_J_per_m2": 1.01, "values_are": "means over the cells", "cells_without_a_result": 0, "barrier_standard_error_eV": 0.1, "barrier_standard_error_is": "from the 0.14 eV by which such a contact's cells usually scatter", "chemical_potentials_against_the_elements_eV": {"Al": -0.75, "P": -0.75, "Au": -0.01, "Cu": -0.05}, "cells": [{"contact_face": "(110)", "contact_strains_percent": [-3.5, -3.5], "area_angstrom2": 42.3, "formula": "Al30Au28Cu8P26", "electron_barrier_eV": 1.26, "hole_barrier_eV": 0.99, "interface_energy_J_per_m2": 0.35, "k_mesh": [4, 4, 1], "largest_force_eV_per_angstrom": 0.027, "relaxation_settled": true, "thickest_mixed_layer_angstrom": 0.0, "contact_atoms": 36, "contact_atoms_over_3.6_angstrom_from_the_semiconductors": 20, "structure_from_the_learned_potential": {"lattice_angstrom": [[3.869, 5.472, 0.0], [-3.869, 5.472, 0.0], [-0.026, -2.746, 41.141]], "species": ["Au", "Au", "Au", "Au", "Cu", "Cu", "Au", "Au", "Au", "Au", "Au", "Au", "Al", "Al", "Al", "Al", "P", "P", "P", "P", "Al", "Al", "Al", "Al", "P", "P", "Al", "P", "Al", "P", "Al", "P", "Al", "P", "Al", "P", "Al", "P", "Al", "P", "Al", "P", "Al", "P", "Al", "P", "Al", "P", "Al", "P", "Al", "P", "Al", "P", "P", "P", "Al", "Al", "Al", "Al", "P", "P", "P", "P", "Al", "Al", "Al", "Al", "Au", "Au", "Au", "Au", "Au", "Au", "Cu", "Cu", "Au", "Au", "Au", "Au", "Cu", "Cu", "Au", "Au", "Au", "Au", "Au", "Au", "Cu", "Cu", "Au", "Au"], "cartesian_positions_angstrom": [[1.946, 3.868, -17.596], [-1.926, 3.868, -17.596], [-1.923, 6.647, -17.471], [1.946, 6.647, -17.47], [0.011, 5.335, -16.158], [0.011, 10.808, -16.156], [0.011, 2.531, -15.882], [0.011, 8.002, -15.881], [1.945, 4.254, -14.709], [-1.924, 4.254, -14.709], [-1.924, 7.008, -13.96], [1.946, 7.008, -13.96], [0.01, 5.458, -13.441], [0.01, 10.929, -13.441], [-1.924, 8.178, -11.724], [1.946, 8.178, -11.724], [0.012, 4.086, -11.528], [0.012, 9.557, -11.527], [-1.926, 6.851, -9.722], [1.943, 6.85, -9.722], [0.008, 10.961, -9.635], [0.008, 5.489, -9.634], [-1.929, 8.214, -7.764], [1.94, 8.213, -7.765], [0.006, 4.108, -7.72], [0.006, 9.58, -7.721], [-3.867, 5.479, -5.794], [-1.932, 6.846, -5.816], [0.003, 5.48, -5.794], [1.938, 6.847, -5.817], [1.935, 2.736, -3.869], [0.0, 9.576, -3.869], [1.935, 8.208, -3.869], [0.0, 4.104, -3.869], [-3.869, 5.472, -1.935], [-1.935, 6.84, -1.935], [0.0, 5.472, -1.935], [1.935, 6.84, -1.935], [1.935, 2.736, 0.0], [0.0, 9.576, 0.0], [-1.935, 2.736, 0.0], [0.0, 4.104, 0.0], [-3.869, 5.472, 1.935], [-1.935, 6.84, 1.935], [0.0, 5.472, 1.935], [1.935, 6.84, 1.935], [-1.935, 8.208, 3.869], [0.0, 9.576, 3.869], [-1.935, 2.736, 3.869], [0.0, 4.104, 3.869], [-3.872, 5.475, 5.796], [-1.938, 6.843, 5.814], [-0.003, 5.476, 5.796], [1.932, 6.842, 5.815], [-0.006, 9.571, 7.72], [-0.006, 4.099, 7.719], [-1.941, 8.204, 7.764], [1.929, 8.205, 7.764], [-0.009, 10.946, 9.636], [-0.009, 5.474, 9.635], [-1.943, 6.836, 9.718], [1.926, 6.836, 9.718], [-0.011, 4.07, 11.529], [-0.011, 9.542, 11.529], [-1.947, 8.161, 11.719], [1.922, 8.161, 11.719], [-0.017, 5.449, 13.438], [-0.017, 10.921, 13.438], [1.919, 6.998, 13.958], [-1.95, 6.998, 13.958], [1.921, 4.246, 14.705], [-1.948, 4.246, 14.705], [-0.013, 2.523, 15.874], [-0.013, 7.995, 15.875], [-0.013, 5.329, 16.151], [-0.013, 10.801, 16.152], [-1.948, 6.639, 17.466], [1.922, 6.639, 17.466], [1.921, 3.86, 17.591], [-1.948, 3.86, 17.591], [-0.014, 8.022, 19.057], [-0.014, 2.55, 19.057], [-0.013, 10.786, 19.04], [-0.013, 5.314, 19.04], [1.92, 6.671, 20.569], [-1.949, 3.935, 20.567], [-1.949, 6.671, 20.569], [1.92, 3.935, 20.567], [-0.015, 5.286, 22.079], [-0.016, 10.758, 22.081], [-0.014, 8.05, 22.095], [-0.014, 2.578, 22.096]]}, "structure_relaxed_in_r2scan": {"lattice_angstrom": [[3.869, 5.472, 0.0], [-3.869, 5.472, 0.0], [-0.024, -2.754, 41.056]], "species": ["Au", "Au", "Au", "Au", "Cu", "Cu", "Au", "Au", "Au", "Au", "Au", "Au", "Al", "Al", "Al", "Al", "P", "P", "P", "P", "Al", "Al", "Al", "Al", "P", "P", "Al", "P", "Al", "P", "Al", "P", "Al", "P", "Al", "P", "Al", "P", "Al", "P", "Al", "P", "Al", "P", "Al", "P", "Al", "P", "Al", "P", "Al", "P", "Al", "P", "P", "P", "Al", "Al", "Al", "Al", "P", "P", "P", "P", "Al", "Al", "Al", "Al", "Au", "Au", "Au", "Au", "Au", "Au", "Cu", "Cu", "Au", "Au", "Au", "Au", "Cu", "Cu", "Au", "Au", "Au", "Au", "Au", "Au", "Cu", "Cu", "Au", "Au"], "cartesian_positions_angstrom": [[1.945, 3.889, -17.545], [-1.925, 3.889, -17.545], [-1.925, 6.663, -17.415], [1.945, 6.663, -17.415], [0.01, 5.337, -16.146], [0.01, 10.809, -16.146], [0.01, 2.548, -15.893], [0.01, 8.019, -15.893], [1.944, 4.228, -14.698], [-1.924, 4.228, -14.698], [-1.925, 6.991, -13.967], [1.944, 6.991, -13.967], [0.01, 5.435, -13.438], [0.01, 10.906, -13.437], [-1.926, 8.183, -11.743], [1.943, 8.183, -11.743], [0.008, 4.078, -11.534], [0.009, 9.55, -11.533], [-1.928, 6.852, -9.732], [1.942, 6.853, -9.731], [0.006, 10.958, -9.641], [0.007, 5.487, -9.642], [-1.93, 8.212, -7.775], [1.94, 8.212, -7.774], [0.005, 4.108, -7.728], [0.005, 9.579, -7.727], [-3.866, 5.478, -5.798], [-1.932, 6.85, -5.821], [0.002, 5.477, -5.799], [1.937, 6.849, -5.82], [1.935, 2.736, -3.869], [0.0, 9.576, -3.869], [1.935, 8.208, -3.869], [0.0, 4.104, -3.869], [-3.869, 5.472, -1.935], [-1.935, 6.84, -1.935], [0.0, 5.472, -1.935], [1.935, 6.84, -1.935], [1.935, 2.736, 0.0], [0.0, 9.576, 0.0], [-1.935, 2.736, 0.0], [0.0, 4.104, 0.0], [-3.869, 5.472, 1.935], [-1.935, 6.84, 1.935], [0.0, 5.472, 1.935], [1.935, 6.84, 1.935], [-1.935, 8.208, 3.869], [0.0, 9.576, 3.869], [-1.935, 2.736, 3.869], [0.0, 4.104, 3.869], [-3.873, 5.475, 5.801], [-1.938, 6.847, 5.822], [-0.004, 5.474, 5.801], [1.931, 6.847, 5.822], [-0.006, 9.575, 7.73], [-0.007, 4.103, 7.731], [-1.941, 8.206, 7.778], [1.928, 8.206, 7.778], [-0.009, 10.951, 9.647], [-0.009, 5.479, 9.648], [-1.944, 6.846, 9.736], [1.926, 6.846, 9.736], [-0.011, 4.07, 11.541], [-0.011, 9.542, 11.541], [-1.945, 8.174, 11.749], [1.924, 8.174, 11.749], [-0.013, 5.423, 13.448], [-0.013, 10.895, 13.448], [1.922, 6.982, 13.975], [-1.947, 6.982, 13.975], [1.922, 4.218, 14.713], [-1.948, 4.218, 14.713], [-0.013, 2.536, 15.906], [-0.013, 8.008, 15.906], [-0.013, 5.327, 16.161], [-0.013, 10.799, 16.161], [-1.948, 6.651, 17.434], [1.921, 6.651, 17.434], [1.921, 3.877, 17.561], [-1.948, 3.877, 17.561], [-0.014, 8.033, 19.042], [-0.014, 2.561, 19.042], [-0.014, 10.793, 19.014], [-0.014, 5.321, 19.014], [1.921, 6.677, 20.539], [-1.949, 3.941, 20.541], [-1.949, 6.677, 20.538], [1.92, 3.941, 20.541], [-0.014, 5.294, 22.04], [-0.014, 10.766, 22.041], [-0.014, 8.055, 22.064], [-0.014, 2.583, 22.065]]}}, {"contact_face": "(100)", "contact_strains_percent": [2.3, -3.5], "area_angstrom2": 63.5, "formula": "Al42Au44Cu12P39", "electron_barrier_eV": 1.07, "hole_barrier_eV": 1.19, "interface_energy_J_per_m2": 0.78, "rough_electron_barriers_at_the_semiconductors_upper_and_lower_faces_from_the_field_in_its_middle_eV": [1.02, 1.12], "k_mesh": [6, 2, 1], "largest_force_eV_per_angstrom": 0.068, "relaxation_settled": true, "thickest_mixed_layer_angstrom": 1.8, "contact_atoms": 56, "contact_atoms_over_3.6_angstrom_from_the_semiconductors": 34, "structure_from_the_learned_potential": {"lattice_angstrom": [[0.0, 5.472, 0.0], [-11.608, 0.0, 0.0], [-4.838, -2.479, 40.857]], "species": ["Cu", "Cu", "Cu", "Cu", "Au", "Au", "Au", "Au", "Au", "Al", "Au", "Au", "Au", "Au", "Au", "Al", "Au", "Au", "Al", "Al", "Al", "P", "P", "P", "P", "P", "P", "Al", "Al", "Al", "Al", "Al", "Al", "P", "P", "P", "Al", "P", "Al", "P", "Al", "P", "Al", "P", "Al", "P", "Al", "P", "Al", "P", "Al", "P", "Al", "P", "Al", "P", "Al", "P", "Al", "P", "Al", "P", "Al", "P", "Al", "P", "Al", "P", "Al", "P", "Al", "P", "Al", "P", "Al", "P", "Al", "P", "P", "P", "P", "Al", "Al", "Al", "Al", "Al", "Al", "P", "P", "P", "P", "P", "P", "Al", "Al", "Al", "Al", "Au", "Au", "Au", "Au", "Au", "Au", "Au", "Au", "Cu", "Au", "Au", "Au", "Au", "Cu", "Cu", "Cu", "Au", "Au", "Au", "Au", "Au", "Au", "Au", "Au", "Cu", "Au", "Cu", "Au", "Cu", "Au", "Cu", "Au", "Au", "Au", "Au", "Au", "Au", "Au", "Au", "Au"], "cartesian_positions_angstrom": [[-6.77, 2.992, -16.77], [-9.51, 2.809, -16.702], [-1.178, 3.022, -16.66], [-3.892, 5.803, -16.542], [-3.949, 3.014, -16.401], [-6.758, 0.294, -16.474], [-9.62, 5.596, -16.308], [-0.865, 0.397, -16.401], [-8.119, 3.761, -14.709], [-5.363, 4.568, -14.78], [-11.142, 3.503, -14.788], [-2.368, 4.461, -14.628], [-5.754, 2.131, -14.436], [-1.859, 1.79, -14.045], [-9.554, 1.444, -13.858], [-0.064, 5.626, -13.508], [-7.109, 0.342, -13.008], [-4.156, 0.439, -13.034], [-9.681, 2.731, -11.709], [-5.814, 2.606, -11.727], [-1.932, 2.762, -11.708], [0.008, 4.159, -11.609], [-7.722, 4.043, -11.549], [-3.894, 4.054, -11.546], [-1.931, 1.382, -9.736], [-9.66, 1.388, -9.72], [-5.794, 1.355, -9.68], [-11.596, 5.506, -9.659], [-7.73, 5.465, -9.65], [-3.867, 5.46, -9.643], [-1.927, 2.736, -7.768], [-9.667, 2.741, -7.759], [-5.802, 2.738, -7.752], [-11.602, 4.111, -7.745], [-7.738, 4.105, -7.713], [-3.86, 4.099, -7.712], [0.002, 0.002, -5.805], [-1.928, 1.373, -5.817], [-7.738, 0.009, -5.796], [-9.674, 1.373, -5.814], [-3.864, 0.008, -5.796], [-5.801, 1.371, -5.807], [-9.673, 2.736, -3.869], [0.0, 4.104, -3.869], [-5.804, 2.736, -3.869], [-7.738, 4.104, -3.869], [-1.935, 2.736, -3.869], [-3.869, 4.104, -3.869], [-7.738, 0.0, -1.935], [-9.673, 1.368, -1.935], [-3.869, 0.0, -1.935], [-5.804, 1.368, -1.935], [0.0, 0.0, -1.935], [-1.935, 1.368, -1.935], [-5.804, 2.736, 0.0], [-7.738, 4.104, 0.0], [-1.935, 2.736, 0.0], [-3.869, 4.104, 0.0], [-9.673, 2.736, 0.0], [-11.608, 4.104, 0.0], [-3.869, 0.0, 1.935], [-5.804, 1.368, 1.935], [0.0, 0.0, 1.935], [-1.935, 1.368, 1.935], [-7.738, 0.0, 1.935], [-9.673, 1.368, 1.935], [-1.935, 2.736, 3.869], [-3.869, 4.104, 3.869], [-9.673, 2.736, 3.869], [-11.608, 4.104, 3.869], [-5.804, 2.736, 3.869], [-7.738, 4.104, 3.869], [-0.003, 0.019, 5.77], [-1.949, 1.366, 5.807], [-7.733, -0.007, 5.814], [-9.664, 1.366, 5.807], [-3.881, -0.007, 5.814], [-5.807, 1.371, 5.821], [-11.614, 4.085, 7.651], [-3.884, 4.104, 7.762], [-7.734, 4.104, 7.762], [-1.958, 2.739, 7.743], [-9.662, 2.74, 7.743], [-5.809, 2.718, 7.785], [-11.616, 5.516, 9.505], [-3.883, 5.458, 9.716], [-7.742, 5.458, 9.716], [-1.953, 1.368, 9.688], [-9.67, 1.369, 9.688], [-5.812, 1.33, 9.73], [-0.011, 4.101, 11.353], [-3.906, 4.087, 11.655], [-7.728, 4.086, 11.652], [-1.963, 2.751, 11.644], [-9.671, 2.748, 11.648], [-5.817, 2.679, 11.682], [-0.017, 0.37, 12.886], [-7.285, 4.798, 13.934], [-4.364, 4.804, 13.933], [-1.689, 1.798, 13.969], [-9.955, 1.798, 13.974], [-4.46, 2.027, 13.971], [-7.18, 2.022, 13.959], [-10.079, 4.495, 14.435], [-1.574, 4.497, 14.423], [-5.817, 0.642, 16.011], [-5.818, 3.45, 16.106], [-0.032, 2.992, 16.158], [-3.076, 0.579, 16.175], [-8.554, 0.578, 16.166], [-0.028, 0.366, 16.216], [-8.58, 3.239, 16.227], [-3.052, 3.241, 16.235], [-10.149, 4.556, 18.153], [-7.246, 4.65, 18.249], [-7.224, 1.919, 18.226], [-4.423, 1.916, 18.226], [-4.39, 4.645, 18.251], [-1.49, 4.56, 18.177], [-1.501, 1.815, 18.208], [-10.145, 1.812, 18.181], [-8.709, 3.249, 20.239], [-8.706, 0.499, 20.237], [-5.814, 0.539, 20.329], [-5.819, 3.279, 20.306], [-2.931, 3.233, 20.248], [-2.959, 0.502, 20.253], [-0.011, 0.472, 20.211], [0.001, 3.216, 20.193], [-10.156, 4.611, 22.278], [-7.291, 4.629, 22.347], [-7.298, 1.912, 22.317], [-4.373, 1.865, 22.349], [-4.337, 4.626, 22.364], [-1.453, 4.572, 22.222], [-1.464, 1.839, 22.244], [-10.159, 1.885, 22.217]]}, "structure_relaxed_in_r2scan": {"lattice_angstrom": [[0.0, 5.472, 0.0], [-11.608, 0.0, 0.0], [-4.842, -2.481, 40.75]], "species": ["Cu", "Cu", "Cu", "Cu", "Au", "Au", "Au", "Au", "Au", "Al", "Au", "Au", "Au", "Au", "Au", "Al", "Au", "Au", "Al", "Al", "Al", "P", "P", "P", "P", "P", "P", "Al", "Al", "Al", "Al", "Al", "Al", "P", "P", "P", "Al", "P", "Al", "P", "Al", "P", "Al", "P", "Al", "P", "Al", "P", "Al", "P", "Al", "P", "Al", "P", "Al", "P", "Al", "P", "Al", "P", "Al", "P", "Al", "P", "Al", "P", "Al", "P", "Al", "P", "Al", "P", "Al", "P", "Al", "P", "Al", "P", "P", "P", "P", "Al", "Al", "Al", "Al", "Al", "Al", "P", "P", "P", "P", "P", "P", "Al", "Al", "Al", "Al", "Au", "Au", "Au", "Au", "Au", "Au", "Au", "Au", "Cu", "Au", "Au", "Au", "Au", "Cu", "Cu", "Cu", "Au", "Au", "Au", "Au", "Au", "Au", "Au", "Au", "Cu", "Au", "Cu", "Au", "Cu", "Au", "Cu", "Au", "Au", "Au", "Au", "Au", "Au", "Au", "Au", "Au"], "cartesian_positions_angstrom": [[-6.749, 3.012, -16.751], [-9.49, 2.829, -16.725], [-1.178, 3.017, -16.651], [-3.875, 5.797, -16.556], [-3.937, 3.023, -16.382], [-6.738, 0.317, -16.487], [-9.58, 5.657, -16.346], [-0.877, 0.406, -16.418], [-8.146, 3.77, -14.704], [-5.388, 4.568, -14.784], [-11.083, 3.678, -14.877], [-2.315, 4.457, -14.605], [-5.754, 2.103, -14.445], [-1.844, 1.796, -14.082], [-9.641, 1.484, -13.866], [-0.09, 5.64, -13.395], [-7.142, 0.338, -12.996], [-4.14, 0.414, -13.013], [-9.717, 2.729, -11.704], [-5.816, 2.581, -11.773], [-1.932, 2.742, -11.731], [-0.018, 4.148, -11.549], [-7.73, 4.01, -11.562], [-3.902, 4.019, -11.53], [-1.937, 1.377, -9.739], [-9.664, 1.381, -9.719], [-5.797, 1.345, -9.704], [-11.603, 5.503, -9.625], [-7.736, 5.452, -9.673], [-3.866, 5.449, -9.648], [-1.933, 2.73, -7.776], [-9.666, 2.736, -7.763], [-5.803, 2.732, -7.768], [-11.605, 4.099, -7.728], [-7.737, 4.102, -7.728], [-3.864, 4.094, -7.716], [0.0, 0.001, -5.801], [-1.931, 1.373, -5.819], [-7.737, 0.004, -5.802], [-9.673, 1.372, -5.815], [-3.866, 0.004, -5.799], [-5.802, 1.373, -5.814], [-9.673, 2.736, -3.869], [0.0, 4.104, -3.869], [-5.804, 2.736, -3.869], [-7.738, 4.104, -3.869], [-1.935, 2.736, -3.869], [-3.869, 4.104, -3.869], [-7.738, 0.0, -1.935], [-9.673, 1.368, -1.935], [-3.869, 0.0, -1.935], [-5.804, 1.368, -1.935], [0.0, 0.0, -1.935], [-1.935, 1.368, -1.935], [-5.804, 2.736, 0.0], [-7.738, 4.104, 0.0], [-1.935, 2.736, 0.0], [-3.869, 4.104, 0.0], [-9.673, 2.736, 0.0], [-11.608, 4.104, 0.0], [-3.869, 0.0, 1.935], [-5.804, 1.368, 1.935], [0.0, 0.0, 1.935], [-1.935, 1.368, 1.935], [-7.738, 0.0, 1.935], [-9.673, 1.368, 1.935], [-1.935, 2.736, 3.869], [-3.869, 4.104, 3.869], [-9.673, 2.736, 3.869], [-11.608, 4.104, 3.869], [-5.804, 2.736, 3.869], [-7.738, 4.104, 3.869], [-0.004, 0.018, 5.773], [-1.95, 1.372, 5.818], [-7.733, -0.006, 5.821], [-9.666, 1.372, 5.818], [-3.883, -0.005, 5.821], [-5.808, 1.381, 5.835], [-11.615, 4.088, 7.659], [-3.887, 4.113, 7.78], [-7.736, 4.112, 7.779], [-1.963, 2.745, 7.762], [-9.66, 2.744, 7.763], [-5.811, 2.723, 7.811], [-11.619, 5.535, 9.499], [-3.88, 5.464, 9.741], [-7.749, 5.464, 9.739], [-1.957, 1.388, 9.72], [-9.674, 1.389, 9.723], [-5.814, 1.337, 9.763], [-0.018, 4.121, 11.333], [-3.909, 4.06, 11.67], [-7.727, 4.061, 11.663], [-1.938, 2.766, 11.698], [-9.701, 2.769, 11.7], [-5.82, 2.668, 11.73], [0.001, 0.345, 12.908], [-7.315, 4.795, 13.935], [-4.354, 4.798, 13.939], [-1.682, 1.779, 14.008], [-9.958, 1.798, 14.014], [-4.461, 2.015, 13.992], [-7.175, 2.016, 13.988], [-10.087, 4.491, 14.479], [-1.568, 4.48, 14.42], [-5.814, 0.652, 16.018], [-5.819, 3.456, 16.083], [-0.042, 2.982, 16.174], [-3.074, 0.553, 16.177], [-8.542, 0.577, 16.171], [-0.044, 0.35, 16.244], [-8.558, 3.229, 16.228], [-3.061, 3.226, 16.232], [-10.143, 4.563, 18.126], [-7.237, 4.649, 18.215], [-7.209, 1.92, 18.218], [-4.421, 1.909, 18.201], [-4.387, 4.636, 18.23], [-1.5, 4.556, 18.164], [-1.508, 1.813, 18.208], [-10.139, 1.817, 18.178], [-8.691, 3.254, 20.182], [-8.688, 0.512, 20.188], [-5.818, 0.541, 20.27], [-5.806, 3.281, 20.267], [-2.946, 3.231, 20.211], [-2.969, 0.511, 20.217], [-0.002, 0.463, 20.161], [0.008, 3.224, 20.138], [-10.143, 4.621, 22.179], [-7.3, 4.639, 22.257], [-7.294, 1.922, 22.243], [-4.369, 1.868, 22.277], [-4.333, 4.627, 22.286], [-1.437, 4.574, 22.143], [-1.445, 1.843, 22.159], [-10.147, 1.894, 22.156]]}}], "notes_on_the_results": {"notes": ["in 1 of its 2 cells the two crystals have mixed, so the interface isn't abrupt: the barrier there is that of the mixed layer found, and not of the contact's own crystal and face, and the interface energy includes the heat of that reaction, as far as this thin cell and short search let it go", "the search could add or remove atoms at the chemical potentials given, as if from a reservoir, and the interface energy includes what that gained; had the two crystals been their only source, with pure elements left over, the same cells would give 1.01 J/m², or less if those elements reacted in turn"]}, "run_times": ["structure search with the learned potential PET-MAD, 3 runs (92 to 137 atoms): 390 to 501 s each on 16 vCPUs (AMD EPYC, Intel Xeon).", "r²SCAN relaxation in our DFT code, 2 runs (92 to 137 atoms): 53 to 102 s each on 16 vCPUs (AMD EPYC).", "r²SCAN single point in our DFT code (92 atoms): 170 s on 16 vCPUs (AMD EPYC).", "r²SCAN single point in our DFT code (137 atoms): 138 s on 16 vCPUs (AMD EPYC)."]}